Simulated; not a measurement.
{"formula": "CsSnI4", "space_group": "Cmcm", "property": "optical response and colour of a metal", "method": {"name": "r²SCAN+rVV10", "program": "dft", "known_error": "In our tests on 21 metals, its reflectance near 633 nm missed the measured one by 4 percentage points in the median, but by 19 to 28 in copper, TiN and AuAl₂, and in an earlier test by 38 in VN."}, "notes": ["The spectrum is that of independent particles, without local fields or spin–orbit coupling. The free electrons' damping isn't calculated, but taken as 0.1 eV. The transitions between bands are smeared by 0.1 eV, and their lifetimes, which would smooth peaks and dips, are left out.", "A reflectance is a flat surface's at normal incidence, and the colour is that of its mirror reflection in daylight. They and ε are means over polarisations. The film is free-standing and has that mean ε, and the sunlight is AM1.5G. The sphere is far smaller than the wavelength, and a value for a range is a mean over photon energy.", "Local fields would change ε most for light polarised perpendicular to its layers.", "The lowest plasmon is taken as the first energy at which ε₁ rises through zero with an ε₂ under 2, or under 5 if that zero is sharp. The strongest peak of energy loss can lie far higher."], "caution": "The crystal's structure or ground state is in some doubt; see the notes after the results.", "values": {"unscreened_plasma_energy_of_free_electrons_eV": 1.59, "least_unscreened_plasma_energy_over_polarisations_eV": 0.39, "polarisation_of_plasmon_and_onset": "along c", "lowest_plasmon_eV": 0.85, "interband_onset_eV": 0.98, "width_of_clear_window_above_plasmon_eV": 0.13, "reflectance_percent": {"450 nm": 20, "550 nm": 18, "633 nm": 15, "650 nm": 15}, "permittivity_at_633_nm": {"ε1": 5.2, "ε2": 1.3}, "interband_ε2": {"0.5 eV": 0.69, "0.75 eV": 2.3, "1 eV": 3.9, "1.25 eV": 3.3, "1.5 eV": 1.8, "2 eV": 1.5, "3 eV": 2.5, "5 eV": 3.1}, "colour_CIELAB": {"L*": 49, "a*": 1, "b*": -3, "C*": 4}, "sunlight_absorbed_by_an_opaque_piece_percent": 80, "daylight_through_a_10_nm_film_percent": 76, "width_of_hyperbolic_range_eV": 0.5, "absorption_of_a_small_sphere_in_water_um2_per_um3": {"400 to 700 nm": 7.3, "700 to 1350 nm": 6.3}, "mean_interband_ε2_from_800_to_2500_nm": 2.7}, "structure": {"cell": {"a": 6.058, "b": 21.911, "c": 8.22}, "sites": [["Cs", "4c", 0, 0.3971, 0.25], ["Sn", "4c", 0, 0.1038, 0.25], ["I", "4a", 0, 0, 0], ["I", "4c", 0, 0.5885, 0.25], ["I", "8f", 0, 0.1885, -0.0078]], "relaxed_in": "r²SCAN+rVV10", "starting_structure": "a calculated one from the Alexandria database"}, "ground_state": {"method": "r²SCAN+rVV10", "program": "dft", "energy_above_hull_meV_per_atom": 67, "magnetic_order": "none"}, "notes_on_the_results": {"notes": ["The free electrons' plasma energy is 1.59 eV (1.6 along a, 0.4 along b and 2.2 along c). The plasmon is given for light polarised along c, where the crystal conducts best. With the transitions between bands, the lowest plasmon lies at 0.85 eV, where that polarisation's ε₁ rises through zero and ε₂, with the free electrons' part, is 0.92. By axis, the lowest plasmons are: 0.63 eV along a, none under 8 eV along b and 0.85 eV along c.", "Up to 8 eV, the mean ε₂ of the transitions between bands has 5 peaks, of which the lowest in energy and the most prominent are 3.9 at 1.0 eV, 2.9 at 2.2 eV, 5.1 at 3.7 eV and 5.4 at 6.7 eV. For light polarised along c, the ε₂ of the transitions between bands first reaches 1 at 0.98 eV. It stays under 1 from the plasmon up to 0.98 eV, which is a clear window of 0.13 eV.", "At 633 nm, by axis, ε is 8.0 + 1.6i along a, 4.1 + 1.5i along b and 3.5 + 0.82i along c. Depending on the polarisation, it reflects 23% along a, 13% along b and 10% along c, a contrast of 14 points by the unrounded values.", "Between 0.5 and 5 eV, a small sphere of it in water absorbs with its most prominent peak at 0.71 eV, where its cross-section for each volume is 20 μm² per μm³ and ε is −3.3 + 1.3i for the polarisation that absorbs most. By 5 eV that cross-section has risen further, to 26. The sphere's plasmon needs ε₁ near −3.5 and a small ε₂.", "From 0.3 eV, the lowest energy that is looked at, to 0.80 eV the crystal is hyperbolic: ε₁ is negative for one polarisation and positive for another, and in both larger in size than ε₂. The loss matters least at 0.52 eV, where ε is −3.0 + 1.8i along a, 11 + 2.3i along b and −11 + 3.3i along c. Its upper end is set by the negative ε₁, and just beyond it ε is −0.83 + 0.96i along c.", "The remaining notes are on the crystal's structure and ground state.", "In our runs, under 1% of the halogen-rich crystals that began from a measured structure were metals without moments. So the real crystal may distort, split its valences or take moments, and have a gap, though HSE06 seldom opened one in such a metal's own structure."]}, "run_times": {"this_property": ["r²SCAN+rVV10 single point with independent-particle optics (12 atoms, 144 k-points, 233 bands, k·p interpolation between the k-points): 2.0 min on 16 vCPUs (Intel Xeon)."]}}